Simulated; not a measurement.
{"formula": "Ag3Cd4", "space_group": "Immm", "property": "plasma frequency and Fermi velocity", "method": {"name": "r²SCAN", "program": "The DFT code and BoltzTraP2 26.3.1", "known_error": "In our tests on 28 metals, its plasma frequencies missed the measured ones by 13% in the median and were mostly too high, most of all in the magnets Fe and FeSn, at 1.7 and 2.6 times the measured."}, "notes": ["BoltzTraP2 interpolated the bands from 5120 irreducible k-points. The sums over the Fermi surface are at 300 K, without spin–orbit coupling. The plasma frequency is Drude's, unscreened. All electrons are taken to have one mean free path λ, which isn't calculated. Correlations that make electrons heavier are left out."], "values": {"plasma_frequency_eV": 8.71, "rms_fermi_velocity_1e5_m_per_s": 15.2, "resistivity_times_mean_free_path_1e-16_ohm_m2": 10.0, "lowest_plasma_frequency_eV": 8.5, "highest_plasma_frequency_eV": 8.87, "resistivity_times_mean_free_path_along_best_axis_1e-16_ohm_m2": 9.76, "resistivity_times_mean_free_path_along_worst_axis_1e-16_ohm_m2": 10.5}, "structure": {"cell": {"a": 3.207, "b": 3.683, "c": 22.577}, "sites": [["Ag", "2a", 0, 0, 0], ["Ag", "4i", 0, 0, 0.1404], ["Cd", "4i", 0, 0, 0.2894], ["Cd", "4i", 0, 0, 0.4299]], "relaxed_in": "r²SCAN", "starting_structure": "a calculated one from the Alexandria database"}, "ground_state": {"method": "r²SCAN", "program": "dft", "energy_above_hull_meV_per_atom": 15, "magnetic_order": "none"}, "notes_on_the_results": {"notes": ["The plasma frequency is 8.87 eV along b, 8.74 along a and 8.50 along c, with a root mean square of 8.71. On their own k-mesh, these sums have 0.24 states per eV and atom at the Fermi level.", "The resistivity times λ is 9.76 × 10⁻¹⁶ Ω m² along b, 9.87 along a and 10.5 along c, with a harmonic mean of 10.0."]}, "run_times": {"this_property": ["r²SCAN single point with band energies (7 atoms, 432 k-points, bands at 113 k-points): 27 s on 4 vCPUs (Intel Xeon).", "r²SCAN single point with band energies, 11 runs (7 atoms, 432 k-points): from 17 s (bands at 282 k-points) to 57 s (bands at 1,707 k-points) on 16 vCPUs (Intel Xeon), summing to 5.6 min.", "BoltzTraP2, band interpolation and Boltzmann transport, 4 runs (7 atoms): from 8 s (4 bands, 113 irreducible k-points) to 31 s (5 bands, 1,903 irreducible k-points) on 4 vCPUs (Intel Xeon), summing to 63 s.", "BoltzTraP2, band interpolation and Boltzmann transport (7 atoms, 5 bands, 5,120 irreducible k-points): 81 s on 32 vCPUs (AMD EPYC).", "Together these used 2.3 vCPU-hours."]}}